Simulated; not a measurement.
{"material": "amorphous Hf₀.₉Ta₀.₁O₁.₄₉N₀.₃₇ on GaN", "family": "amorphous insulators on GaN and silicon carbide", "design": {"channel": "GaN", "host": "Hf", "guest": "Ta", "share": 0.1, "nitrogen": 0.2}, "what": "one cell of amorphous Hf₀.₉Ta₀.₁O₁.₄₉N₀.₃₇", "formula": "Hf32Ta3N13O52", "method": "Quenched from the melt with the learned potential PET-MAD, which also gave the vibrations, and relaxed with its cell in r²SCAN (our DFT code). The gap with vibrations is from one snapshot, so its difference from the gap at rest is noisy. A gap is at Γ. It passes over one filled level for every 20 anions, and up to as many empty ones that are spread over fewer than ten atoms. The optical permittivity is from r²SCAN in VASP.", "check_against_measurements": {"summary": "Barriers for holes were compared with 18 photoemission values from three groups, mostly of simple oxides on GaN. A change of insulator within one group's values was 0.63 eV off, against 1.03 eV for predicting no change, but among the metal oxides alone it was hardly better than predicting no change. Barriers for electrons failed the same check (1.6 eV off, no better than no change), and oxynitrides, the interface's own dipole and the other properties are unchecked.", "properties": {"barrier for holes": {"bar": "missed, with an error in a change of 0.63 eV, where 0.5 was allowed and predicting no change gives 1.03", "least_change_taken_as_resolved": "0.65 eV"}}, "failed": {"barrier for electrons": "an error in a change of 1.63 eV, against a bar of 0.50 and 1.60 for predicting no change"}}, "known_limit": "Against 12 measured cases on GaN and SiC, ten of this method's conduction edges were within about 0.8 eV, as often high as low. MgO's was about 3 eV too low, and that of an oxide of Al and Ti 1.5 eV too high. So a change in the barrier for electrons between insulators was no better than predicting none.", "caveats": ["By our own rule, a cell is partly crystallised if its cations' strongest Bragg peak is over half a perfect crystal's. Glassy ones have 0.15 to 0.4 of it, and some lie between.", "The hybrid's gaps of these glasses can miss those of real films by about 2 eV either way. Silica's is 9.9 eV against a measured 8.9 (Afanas'ev and Stesmans, 2000), and MgO's barriers on GaN are 2.3 eV for holes and 0.1 for electrons, against a measured 1.2 and 2.8 (Supardan and colleagues, 2019)."], "quench_ps": 14.1, "partly_crystallised": false, "density_g_cm3": 9.743, "optical_permittivity_zz": 4.894, "gap_ev": {"r2scan": 3.492, "hse06": 4.422, "dielectric_dependent_pbe0": 4.794, "dielectric_dependent_pbe0_with_vibrations": 4.87}, "cations": {"Hf": {"anions_around": 6.469, "median_bond_angstrom": 2.131}, "Ta": {"anions_around": 6.0, "median_bond_angstrom": 1.993}}, "largest_force_left_ev_angstrom": 0.047, "structure_from_learned_potential": {"lattice_angstrom": [[10.733, 0.0, 0.0], [0.0, 10.733, 0.0], [0.0, 0.0, 10.733]], "sites_fractional": [["O", 0.4709, 0.2859, 0.0477], ["Hf", 0.7905, 0.1224, 0.1273], ["Hf", 0.9797, 0.844, 0.1036], ["O", 0.1488, 0.8462, 0.758], ["Hf", 0.6537, 0.4565, 0.7008], ["N", 0.2054, 0.173, 0.105], ["O", 0.5952, 0.6773, 0.2652], ["Hf", 0.072, 0.1894, 0.9365], ["O", 0.2819, 0.7687, 0.4019], ["Ta", 0.4909, 0.0791, 0.2929], ["Hf", 0.0546, 0.2388, 0.2668], ["O", 0.6434, 0.0619, 0.7063], ["O", 0.5306, 0.7458, 0.4795], ["O", 0.8606, 0.7083, 0.1611], ["N", 0.8596, 0.9527, 0.2194], ["Hf", 0.9877, 0.9425, 0.7979], ["O", 0.1855, 0.2833, 0.4099], ["O", 0.6362, 0.1703, 0.2464], ["Hf", 0.1128, 0.1868, 0.577], ["O", 0.6499, 0.7682, 0.6972], ["O", 0.7307, 0.2965, 0.078], ["Hf", 0.7678, 0.4407, 0.9636], ["O", 0.5973, 0.7949, 0.9605], ["O", 0.6824, 0.0457, 0.9991], ["O", 0.9062, 0.1081, 0.8529], ["N", 0.0658, 0.089, 0.392], ["O", 0.985, 0.3505, 0.8723], ["O", 0.0445, 0.8115, 0.4741], ["O", 0.7687, 0.128, 0.5057], ["Hf", 0.5224, 0.9793, 0.9448], ["Hf", 0.6086, 0.9214, 0.5788], ["Hf", 0.4479, 0.7915, 0.311], ["O", 0.51, 0.4422, 0.347], ["O", 0.4349, 0.1024, 0.8127], ["O", 0.0261, 0.5931, 0.5808], ["O", 0.2284, 0.0251, 0.5646], ["Hf", 0.887, 0.0206, 0.4178], ["O", 0.3385, 0.9708, 0.2943], ["Hf", 0.81, 0.1697, 0.6989], ["O", 0.5828, 0.9175, 0.2652], ["O", 0.9103, 0.4745, 0.0887], ["O", 0.4667, 0.3632, 0.7657], ["O", 0.0804, 0.9789, 0.981], ["Hf", 0.2549, 0.9855, 0.0961], ["Hf", 0.5799, 0.3529, 0.1853], ["O", 0.1588, 0.3708, 0.6519], ["O", 0.8871, 0.7995, 0.7158], ["Hf", 0.6282, 0.5677, 0.4235], ["Hf", 0.9078, 0.5395, 0.2621], ["O", 0.9641, 0.1952, 0.0944], ["Hf", 0.5099, 0.6272, 0.0026], ["Hf", 0.226, 0.7352, 0.8906], ["O", 0.8654, 0.1887, 0.3083], ["Hf", 0.2321, 0.602, 0.1909], ["N", 0.3242, 0.9007, 0.9329], ["N", 0.6431, 0.2933, 0.5889], ["Hf", 0.7596, 0.7255, 0.8459], ["Ta", 0.5089, 0.2158, 0.6768], ["N", 0.7703, 0.8696, 0.4671], ["N", 0.6429, 0.5659, 0.8635], ["O", 0.3724, 0.2444, 0.5725], ["N", 0.1237, 0.6754, 0.0423], ["Hf", 0.461, 0.696, 0.6757], ["Hf", 0.744, 0.8086, 0.2798], ["O", 0.5176, 0.0483, 0.4629], ["O", 0.6312, 0.5071, 0.0894], ["Hf", 0.1756, 0.935, 0.4066], ["O", 0.3753, 0.4968, 0.1109], ["Hf", 0.2956, 0.9811, 0.7462], ["Hf", 0.9701, 0.4561, 0.6979], ["O", 0.8822, 0.8471, 0.9383], ["Hf", 0.353, 0.3582, 0.4225], ["Hf", 0.0636, 0.4956, 0.9753], ["Hf", 0.8095, 0.3082, 0.4511], ["O", 0.446, 0.0365, 0.1038], ["N", 0.7928, 0.5355, 0.6], ["N", 0.2226, 0.3546, 0.9147], ["O", 0.3743, 0.7287, 0.1504], ["Hf", 0.1723, 0.6379, 0.4773], ["O", 0.2968, 0.6024, 0.6169], ["N", 0.4326, 0.8799, 0.6678], ["Hf", 0.2871, 0.4588, 0.76], ["N", 0.9332, 0.2906, 0.6014], ["N", 0.3821, 0.6261, 0.8525], ["O", 0.8908, 0.5683, 0.8629], ["O", 0.9706, 0.3874, 0.3521], ["Hf", 0.8817, 0.72, 0.5492], ["O", 0.7368, 0.4344, 0.322], ["O", 0.15, 0.4245, 0.1469], ["O", 0.2775, 0.5224, 0.3697], ["O", 0.4065, 0.2408, 0.2846], ["O", 0.0728, 0.6223, 0.3046], ["O", 0.1457, 0.1177, 0.7706], ["O", 0.5286, 0.5354, 0.5839], ["Ta", 0.3016, 0.3252, 0.0668], ["O", 0.9547, 0.0377, 0.6254], ["O", 0.8069, 0.6509, 0.3823], ["O", 0.75, 0.3268, 0.8103], ["O", 0.1318, 0.5654, 0.8095], ["O", 0.1323, 0.8929, 0.2102]]}, "structure_after_r2scan": {"lattice_angstrom": [[10.841, 0.022, 0.143], [0.022, 10.794, 0.046], [0.143, 0.046, 10.589]], "sites_fractional": [["O", 0.4696, 0.2895, 0.0442], ["Hf", 0.7922, 0.1183, 0.1238], ["Hf", 0.9831, 0.8414, 0.1048], ["O", 0.1526, 0.8473, 0.7563], ["Hf", 0.6591, 0.4592, 0.7051], ["N", 0.2045, 0.1745, 0.1038], ["O", 0.5912, 0.6799, 0.2504], ["Hf", 0.0749, 0.1907, 0.9362], ["O", 0.2761, 0.7671, 0.395], ["Ta", 0.4897, 0.0767, 0.294], ["Hf", 0.0517, 0.2363, 0.2639], ["O", 0.6428, 0.0598, 0.724], ["O", 0.5216, 0.7398, 0.4696], ["O", 0.8638, 0.7072, 0.1666], ["N", 0.8603, 0.9503, 0.219], ["Hf", 0.9905, 0.9426, 0.7991], ["O", 0.1836, 0.2783, 0.4049], ["O", 0.6364, 0.1633, 0.2439], ["Hf", 0.1065, 0.1843, 0.5755], ["O", 0.6537, 0.7679, 0.6904], ["O", 0.7348, 0.2938, 0.0798], ["Hf", 0.7726, 0.4422, 0.9689], ["O", 0.5983, 0.7955, 0.9562], ["O", 0.6804, 0.0433, 0.0005], ["O", 0.9083, 0.1077, 0.8596], ["N", 0.0635, 0.0886, 0.3911], ["O", 0.9858, 0.353, 0.8765], ["O", 0.0358, 0.8185, 0.4721], ["O", 0.7671, 0.1169, 0.5166], ["Hf", 0.5258, 0.9799, 0.9364], ["Hf", 0.6156, 0.9335, 0.5834], ["Hf", 0.4441, 0.7935, 0.3045], ["O", 0.501, 0.4417, 0.3383], ["O", 0.4279, 0.1066, 0.8094], ["O", 0.0278, 0.602, 0.5886], ["O", 0.2294, 0.0258, 0.5597], ["Hf", 0.8879, 0.0147, 0.4197], ["O", 0.339, 0.9706, 0.2961], ["Hf", 0.8095, 0.1701, 0.7088], ["O", 0.5817, 0.918, 0.2657], ["O", 0.9109, 0.4732, 0.0968], ["O", 0.4695, 0.3682, 0.7712], ["O", 0.0822, 0.9791, 0.9812], ["Hf", 0.2569, 0.9867, 0.0935], ["Hf", 0.5789, 0.343, 0.1831], ["O", 0.1594, 0.3737, 0.6443], ["O", 0.8852, 0.8077, 0.714], ["Hf", 0.6149, 0.5667, 0.4082], ["Hf", 0.9058, 0.5387, 0.2698], ["O", 0.9644, 0.1939, 0.0947], ["Hf", 0.51, 0.6249, 0.0031], ["Hf", 0.2309, 0.7354, 0.8887], ["O", 0.8626, 0.1819, 0.31], ["Hf", 0.2302, 0.6046, 0.1902], ["N", 0.3257, 0.9013, 0.929], ["N", 0.651, 0.2911, 0.5986], ["Hf", 0.7609, 0.7273, 0.846], ["Ta", 0.5072, 0.2229, 0.6813], ["N", 0.7673, 0.8678, 0.4653], ["N", 0.65, 0.5679, 0.8679], ["O", 0.3775, 0.2597, 0.5743], ["N", 0.1235, 0.6764, 0.0429], ["Hf", 0.4663, 0.6995, 0.6691], ["Hf", 0.7413, 0.8091, 0.2801], ["O", 0.5178, 0.0555, 0.4674], ["O", 0.6269, 0.4996, 0.0912], ["Hf", 0.1717, 0.9345, 0.4054], ["O", 0.3685, 0.5014, 0.1005], ["Hf", 0.2968, 0.9825, 0.7413], ["Hf", 0.9708, 0.4565, 0.6989], ["O", 0.8869, 0.8436, 0.9405], ["Hf", 0.3438, 0.3567, 0.4171], ["Hf", 0.063, 0.4978, 0.977], ["Hf", 0.8077, 0.2995, 0.4532], ["O", 0.4455, 0.0354, 0.0992], ["N", 0.8067, 0.5376, 0.6197], ["N", 0.2225, 0.3517, 0.9092], ["O", 0.3711, 0.7299, 0.1447], ["Hf", 0.1718, 0.6381, 0.4792], ["O", 0.3028, 0.6034, 0.6109], ["N", 0.4397, 0.8845, 0.6653], ["Hf", 0.2878, 0.4587, 0.7522], ["N", 0.9318, 0.2877, 0.6037], ["N", 0.3871, 0.6284, 0.8476], ["O", 0.8971, 0.5711, 0.8717], ["O", 0.9664, 0.3826, 0.3543], ["Hf", 0.876, 0.7175, 0.5523], ["O", 0.7323, 0.4285, 0.3301], ["O", 0.1512, 0.426, 0.1459], ["O", 0.2706, 0.5203, 0.3682], ["O", 0.4086, 0.2377, 0.2834], ["O", 0.068, 0.6195, 0.3101], ["O", 0.1454, 0.1173, 0.768], ["O", 0.5403, 0.5372, 0.5836], ["Ta", 0.3001, 0.3269, 0.0623], ["O", 0.9572, 0.0395, 0.6288], ["O", 0.7939, 0.6468, 0.3875], ["O", 0.7538, 0.3293, 0.8166], ["O", 0.1396, 0.5654, 0.8106], ["O", 0.1343, 0.8929, 0.2098]]}, "run_times": ["r²SCAN and HSE06 on the channel's crystal in our DFT code (4 atoms): 11 s on 16 vCPUs (Intel Xeon).", "melt, quench and vibrations of the glass with PET-MAD, 6 runs (100 atoms): 793 to 1,960 s each on 4 vCPUs (AMD EPYC, Intel Xeon).", "r²SCAN relaxation of the glass in our DFT code, 6 runs (100 atoms): 188 to 767 s each on 16 vCPUs (AMD EPYC).", "levels of the glass in our DFT code, once with HSE06 and twice with dielectric-dependent PBE0, 6 runs (100 atoms): 461 to 611 s each on 16 vCPUs (AMD EPYC, Intel Xeon).", "melt and quench of the insulator on the channel with PET-MAD, 10 runs (285 atoms): 1,382 to 2,655 s each on 16 vCPUs (AMD EPYC).", "r²SCAN relaxation of the stack in our DFT code, 10 runs (375 atoms): 460 to 937 s each on 16 vCPUs (AMD EPYC, Intel Xeon)."]}